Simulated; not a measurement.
{"formula": "SrMoO4", "space_group": "I4_1/a", "property": "band gap under pressure", "method": {"name": "r²SCAN, from cells of slightly less and more volume with the shape and atoms relaxed, at 0 K", "program": "dft", "known_error": "In our tests of r²SCAN on nine mostly stiff crystals without moments, the gap's dE/d ln V was on average 1.0 eV from the measured one and its dE/dP 7 meV per GPa, though a soft crystal's error per GPa can be many times that."}, "notes": ["The remaining notes are on the crystal's structure and ground state.", "In a wide-gap oxide of Ti, V, Nb, Ta, Mo or W, the gap in r²SCAN is typically 0 to 15% below the measured edge of absorption, by our tests."], "caution": "Some of these results are doubtful; see the notes after them.", "structure": {"origin_choice": 2, "cell": {"a": 5.411, "c": 11.987}, "sites": [["Sr", "4a", 0, 0.25, 0.125], ["Mo", "4b", 0, 0.25, 0.625], ["O", "16f", 0.138, 0.0137, 0.7065]], "relaxed_in": "r²SCAN", "starting_structure": "a measured one from the Crystallography Open Database"}, "values": {"gap_slope_with_pressure_meV_per_GPa": -4.9, "gap_slope_with_log_volume_eV": 0.36, "least_direct_gap_slope_with_log_volume_eV": 0.36, "hydrostatic_bulk_modulus_GPa": 72.8}, "measured": ["The measured bulk modulus is 71 ± 3 GPa, at room temperature, by x-ray diffraction under pressure, on a powder (Errandonea et al., arXiv:0708.0028, 2007).", "Crystals usually soften as they warm, so a modulus that is measured at room temperature tends to lie below the true one at 0 K.", "Measured: bulk modulus 71 GPa (scheelite, powder, 300 K, high-pressure x-ray diffraction).", "Measured: bulk modulus 73 GPa."], "ground_state": {"method": "r²SCAN", "program": "dft", "energy_above_hull_meV_per_atom": 0, "band_gap_eV": 4.16, "magnetic_order": "none"}, "notes_on_the_results": {"notes": ["With 2% less and more volume (steps of 0.02 in ln V), and the shape and atoms relaxed, the pressure changes by +1.53 and −1.38 GPa, which is a bulk modulus of 72.8 GPa. Each 1% of volume changes a by 0.29% and c by 0.42%.", "The r²SCAN gap changes by −7 meV when squeezed and by +8 meV when stretched, so dE/d ln V is 0.36 eV and dE/dP is −4.9 meV per GPa.", "The gap stays direct, so the least direct gap has nearly the same slope.", "A slope of under 1 eV in the volume is within the method's error, so even its sign is unsure.", "The remaining notes are on the crystal's structure and ground state.", "Learned potentials relaxed some other structures of this formula and put them higher, and DFT didn't calculate them, so one may still be lower."]}, "run_times": {"this_property": ["r²SCAN relaxation in a fixed cell, 5 runs (12 atoms, 200 k-points): from 4 s (1 step) to 16 s (4 steps) on 16 vCPUs, summing to 45 s.", "r²SCAN single point with band energies, 3 runs (12 atoms, 75 k-points, bands at 24 k-points): 4 to 9 s each on 4 vCPUs, summing to 18 s.", "Together these used 13 vCPU-minutes."]}}